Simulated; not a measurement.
{"formula": "ScMgNi10", "space_group": "Pmmm", "property": "magnetic ground state among collinear orders", "method": {"name": "r²SCAN", "program": "dft", "known_error": "On metals of V to Ni other than oxides and halides in our tests, it told rightly whether a magnet has a net moment or is an antiferromagnet in 82 of 96, made strong magnets' net moments 14% too large on average, and gave moments to 13 of 22 that have no magnetic order. Its competing phases and elements may have used any of our builds. Put on one zero, their energies agreed within 0.13 meV per atom in nine of ten, but about one magnetic run in fifty ended in another state."}, "notes": ["The moments are spins alone, and a site's is that within a sphere whose radius is about 0.4 of its atom's shortest bond.", "A label such as Ni1 counts that element's sites, in the structure's order.", "Moments that are too large can reverse the polarisation's sign, as they do in iron.", "In our tests r²SCAN made most magnetic metals' net moments too large, a few by over half. A weak moment can be several times too large, and even a large one may not be real."], "caution": "Some of these results are doubtful; see the notes after them.", "values": {"magnetic_order": "ferromagnetic", "kind_of_order_is_decided_in_this_method": true, "net_moment_μB_per_formula_unit": 4.52, "magnetisation_T": 0.35, "site_moments_μB": {"Sc": -0.12, "Ni1": 0.6, "Ni2": 0.57, "Ni3": 0.48, "Ni4": 0.44, "Ni5": 0.58}, "spin_polarisation_at_fermi_level_percent": -56, "list_of_orders": [{"order": "parallel spins", "energy_meV_per_magnetic_atom": 0}, {"order": "spins opposed in all of the Ni1–Ni1 pairs at 3.92 Å and none of the Ni1–Ni2 pairs at 4.69 Å (0.4 μB on only 3/5 of the Ni)", "energy_meV_per_magnetic_atom": 31}, {"order": "spins opposed in none of the Ni1–Ni1 pairs at 3.92 Å and all of the Ni1–Ni2 pairs at 4.69 Å (0.3 μB on only 1/5 of the Ni)", "energy_meV_per_magnetic_atom": 32}]}, "structure": {"cell": {"a": 3.924, "b": 4.695, "c": 8.115}, "sites": [["Sc", "1a", 0, 0, 0], ["Mg", "1g", 0, 0.5, 0.5], ["Ni", "1d", 0.5, 0, 0.5], ["Ni", "1f", 0.5, 0.5, 0], ["Ni", "2q", 0, 0, 0.3341], ["Ni", "2r", 0, 0.5, 0.1679], ["Ni", "4v", 0.5, 0.2493, 0.2491]], "relaxed_in": "r²SCAN", "starting_structure": "a calculated one from the Alexandria database"}, "ground_state": {"method": "r²SCAN", "program": "dft", "energy_above_hull_meV_per_atom": 72}, "notes_on_the_results": {"notes": ["By their coarse meshes of k-points, the list's energies can be several meV off.", "The polarisation is averaged over about 0.1 eV, and is negative since it favours the minority spin.", "This is the lowest state found from 35 collinear starts. The list's distances and energies, per Ni, are from rougher runs with fewer k-points, on the structure relaxed from parallel spins. With the two compared states relaxed and with the full k-points, the best other state lies 31 meV per Ni higher. The list leaves out the state without moments, which lies at +32."]}}